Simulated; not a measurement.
{"formula": "CsRhH4", "space_group": "C2/c", "property": "effective masses", "method": {"name": "r²SCAN without spin–orbit coupling or phonons, as the bare bands' conductivity masses, averaged over each edge's carriers at 300 K", "program": "The DFT code and BoltzTraP2 26.3.1", "known_error": "We have no test on the edges of a gap that may lie between d levels, whose masses depend strongly on the functional."}, "notes": ["A carrier's mass is the harmonic mean over directions.", "The distance to the next band is the least at one k-point, among the states within 0.1 eV of the edge.", "Values are capped at 50 mₑ. A heavier mass is only rough, and the interpolation's noise can make it far too light.", "Coordinates of k are in the reciprocal axes of the conventional cell.", "The remaining notes are on the crystal's structure and ground state.", "The gap in r²SCAN is typically 20 to 30% too narrow, by our tests."], "caution": "Some of these results are doubtful; see the notes after them.", "values": {"electron_mass_mₑ": 0.64, "electron_masses_by_direction_mₑ": {"at 13° from the normal to the ab plane": 0.33, "along b": 0.97, "at 13° from a": 1.6}, "electron_density_of_states_mass_mₑ": 1.2, "effective_density_of_conduction_states_at_300_K_per_cm3": 3.5e+19, "conduction_bottom_at": "near k = (0.32, 0.99, 0.39)", "distance_to_the_next_conduction_band_eV": 0.67, "hole_mass_mₑ": 1.7, "hole_masses_by_direction_mₑ": {"along c": 0.56, "normal to the bc plane": "over 50", "along b": "over 50"}, "hole_density_of_states_mass_mₑ": 12, "effective_density_of_valence_states_at_300_K_per_cm3": 1e+21, "valence_top_at": "near k = (0.32, 0.99, 0.39)", "distance_to_the_next_valence_band_eV": 0.0}, "structure": {"cell": {"a": 6.398, "b": 12.869, "c": 4.91, "beta": 94.78}, "sites": [["Cs", "4e", 0, 0.1445, 0.25], ["Rh", "4e", 0, 0.4534, 0.25], ["H", "8f", 0.1117, 0.3631, 0.4163], ["H", "8f", 0.1549, 0.4518, 0.9861]], "relaxed_in": "r²SCAN", "starting_structure": "a calculated one from the Alexandria database"}, "ground_state": {"method": "r²SCAN", "program": "dft", "energy_above_hull_meV_per_atom": 47, "magnetic_order": "none"}, "notes_on_the_results": {"notes": ["Holes, whose edge lies at a point near k = (0.32, 0.99, 0.39): 0.56 mₑ along c, 70 normal to the bc plane and 190 along b, with a harmonic mean of 1.66. Their density-of-states mass, with all bands and valleys, is 11.7 mₑ. At the edge's own wavevector, the next band lies 0.32 eV lower. Among the states within 0.1 eV of the edge, that vertical distance falls to zero.", "The gap of these bands, 1.30 eV, is well under HSE06's with spin–orbit coupling, 2.32, but HSE06 can overstate the gaps of such compounds, so either may be the nearer.", "The interpolation failed our checks on a uniform k-mesh of 280 points, so these masses are from one of 720, with any finer points near the band edges."]}, "run_times": {"this_property": ["r²SCAN single point with band energies, 10 runs (12 atoms, 45 k-points): from 5 s (bands at 320 k-points) to 14 s (bands at 751 k-points) on 16 vCPUs, summing to 86 s.", "r²SCAN single point with band energies, 2 runs (12 atoms, 45 k-points, bands at 2 k-points): 5 to 6 s each on 4 vCPUs (Intel Xeon).", "BoltzTraP2, band interpolation and Boltzmann transport (12 atoms, 4 bands, 592 irreducible k-points): 5 s on 4 vCPUs (AMD EPYC).", "BoltzTraP2, band interpolation and Boltzmann transport (12 atoms, 4 bands, 1,685 irreducible k-points): 22 s on 32 vCPUs (Intel Xeon).", "Together these used 36 vCPU-minutes."]}}